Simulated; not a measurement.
{"formula": "LiTlUS3", "space_group": "Cmcm", "property": "magnetic ground state among collinear orders", "method": {"name": "r²SCAN", "program": "dft", "known_error": "On compounds of Ce, Yb and the actinides in our tests, it told rightly whether a magnet has a net moment or is an antiferromagnet in 29 of 41, and gave moments to 30 of 43 that have no magnetic order. Its competing phases and elements may have used any of our builds. Put on one zero, their energies agreed within 0.13 meV per atom in nine of ten, but about one magnetic run in fifty ended in another state."}, "notes": ["The moments are spins alone, and a site's is that within a sphere whose radius is about 0.4 of its atom's shortest bond.", "A label such as S1 counts that element's sites, in the structure's order.", "The values with spin–orbit coupling rest on a further run, with no atom moved and the spins started along c. All the others leave it out. A small change in an actinide's spin doesn't show that the coupling matters little.", "A partly filled 5f shell has several states in r²SCAN, and a calculation can end in one that is up to 0.1 eV per atom above the lowest, with another gap and another ranking of the magnetic orders.", "The moments on uranium are the spins alone, without the orbital moment, which opposes the spin and is usually as large or larger. The real moments on uranium, and their order, may be quite different, or they may vanish.", "r²SCAN puts the filled 5f levels of uranium too high and the empty ones too low, so the real gap may be much wider than r²SCAN's."], "caution": "Some of these results are doubtful; see the notes after them.", "structure": {"cell": {"a": 4.107, "b": 13.621, "c": 10.648}, "sites": [["Li", "4c", 0, 0.4531, 0.25], ["Tl", "4c", 0, 0.7295, 0.25], ["U", "4a", 0, 0, 0], ["S", "4c", 0, 0.051, 0.25], ["S", "8f", 0, 0.3756, 0.0484]], "relaxed_in": "r²SCAN", "starting_structure": "a calculated one from the Open Quantum Materials Database"}, "values": {"magnetic_order": "ferromagnetic", "kind_of_order_is_decided_in_this_method": false, "net_moment_μB_per_formula_unit": 2.0, "magnetisation_T": 0.16, "site_moments_μB": {"U": 1.92, "S1": -0.03, "S2": -0.05}, "with_spin_orbit": {"sizes_of_spin_moments_μB": {"U": 1.8}, "net_spin_moment_μB_per_formula_unit": 1.89}, "without_it_on_the_same_k_points": {"sizes_of_spin_moments_μB": {"U": 1.92}, "net_spin_moment_μB_per_formula_unit": 2.0}, "list_of_orders_from_another_structure_or_filling": [{"order": "spins opposed in all of the U–U pairs at 4.10 Å, none at 5.31 Å and half at 7.09 Å", "energy_meV_per_magnetic_atom": -18.6}, {"order": "spins opposed in all of the U–U pairs at 4.10 Å, all at 5.31 Å and half at 7.09 Å", "energy_meV_per_magnetic_atom": -13.2}, {"order": "spins opposed in all of the U–U pairs at 4.10 Å, half at 5.31 Å and half at 7.09 Å", "energy_meV_per_magnetic_atom": -11.0}, {"order": "spins opposed in none of the U–U pairs at 4.10 Å, all at 5.31 Å and none at 7.09 Å", "energy_meV_per_magnetic_atom": -0.6}, {"order": "parallel spins", "energy_meV_per_magnetic_atom": 0}]}, "ground_state": {"method": "r²SCAN", "program": "dft", "energy_above_hull_meV_per_atom": 10}, "notes_on_the_results": {"notes": ["A run with spin–orbit coupling can settle in several states, so it was started both afresh and from the saved density of a run without the coupling. The start from the density gives the values with the coupling, since it ended 23 meV per uranium atom below the fresh start, which had no gap, or one under 0.05 eV. The run without the coupling on the same k-mesh was started from the saved density too, since a fresh one doesn't reliably find the ground state. These starts can't rule out a still lower state. Each run that read the density was on the DFT code, and its time includes a repeat of the run that saved it.", "By their coarse meshes of k-points, the list's energies can be several meV off.", "The runs in the list of orders had another structure, spin state or filling of the orbitals than the ground state, so their energies don't measure the coupling of its spins.", "The magnetic order is undecided, since an order that lay near or below parallel spins in rougher runs has no final run on this structure. The values are for the lowest that has one. The pairs that S bridges at over 140° are U–S–U at 5.32 Å (151°).", "This is the lowest state found from ten collinear starts. The list's distances and energies, per U, are from rougher runs with fewer k-points, on the structure to which parallel spins first relaxed. With the two compared states relaxed and with the full k-points, the best other state (spins opposed in none of the pairs at 4.10 Å, all at 5.31 Å and none at 7.09 Å) lies 4.8 meV per U higher. The list leaves out further states, from −0.4 up. In the list, the state at 0 is a metal.", "Parallel spins gain 30 meV per U by a distortion that changes the crystal's symmetry, to which an opposed order led. Much of that gain may come from another filling of the f orbitals, and not from the atoms' moves.", "A distortion to a lower symmetry shifts atoms by up to 0.02 Å, which is averaged out in the structure that is given.", "Another order, which lay 13.2 meV per U below parallel spins in the rougher runs, has no final run on this state's structure. So their lead may be smaller."]}}